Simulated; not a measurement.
{"material": "amorphous Zn₇₃Mg₂₇ oxide", "family": "amorphous oxide semiconductors", "design": {"base": "Zn", "second": "Mg", "second_percent": 27, "third": null, "third_percent": 0, "fourth": null, "fourth_percent": 0}, "nominal_atomic_percent": {"Mg": 13.5, "O": 50.0, "Zn": 36.5}, "method": "One cell of this glass, which learned potentials quenched from the melt and DFT then relaxed. One cell's values scatter about the glass's. Springs kept the hot anions from pairing. So fast a quench leaves more disorder than a real glass has, and the composition may really crystallise or unmix. VASP then calculated the cells in r²SCAN+rVV10 at one k-point, without spin. A cell counts as relaxed if no force is over 0.15 eV/Å. A learned potential proposes how the ions follow a strain or a field, and directions in which it slides are pinned. That can leave one cell's modulus a fifth too high. The moduli are Voigt's averages, an upper bound. Neighbours are counted within 1.32 times the cation's usual distance to its three nearest anions, and their means are over the cations. The mean bond length averages each kind of bond's median. The formation energy is from the elements' crystals and molecules, whose runs had their own cutoff and k-meshes, with no correction. The electrons' responses are plain r²SCAN's. ε∞ is from our DFT code, by perturbation theory on a 3×3×3 mesh, with the cells as VASP had relaxed them. The ions' part of κ is VASP's, with Born charges from a finite field at one k-point. The spectrum is VASP's, of independent electrons on a 3×3×3 mesh, with the empty bands raised by HSE06's shift. Tauc's line is fitted where α is 30,000 to 200,000 per cm, and no gap is given where it ends well below the cells' lowest transitions. The index is at 633 nm, from our DFT code's ε∞, with that spectrum's dispersion.", "check_against_measurements": {"summary": "Against measurements on dense films and bulk glasses of oxides and oxynitrides, this method's mean error, and its root-mean-square error in a change, were: density 1% low and 5% (45 cases); Young's modulus 18% low and 21% (29 cases); index 1% high and 3% (34 cases); dielectric constant κ 3% low and 37% (76 cases); Tauc gap 13% low and 23% (31 cases, and 1 with no value). Over amorphous materials of all sorts, they were 1% high and 2% for 50 bond lengths, and 1% high and 13% for 53 coordination numbers. No formation energy or thermal conductivity was compared. Those cases had ε∞ from VASP's finite field at one k-point, so the index and κ with our DFT code's ε∞ haven't been compared with measurements.", "properties": {"density": {"bar": "met", "least_change_taken_as_resolved": "12%"}, "Young's modulus": {"bar": "missed, with an error in a change of 21% (23% among films), against a bar of 11% and 64% for predicting no change", "least_change_taken_as_resolved": "26%"}, "refractive index": {"bar": "missed, with an error in a change of 4.1% among films, against a bar of 3.5% and 19% for predicting no change", "least_change_taken_as_resolved": "7%"}, "dielectric constant κ": {"bar": "missed, with an error in a change of 37% (45% among films), against a bar of 15% and 90% for predicting no change", "least_change_taken_as_resolved": "57%"}, "mean bond length": {"bar": "missed, with an error in a change of 2.7% among films, against a bar of 2% and 22% for predicting no change", "least_change_taken_as_resolved": "4%"}, "mean coordination number": {"bar": "missed, with an error in a change of 13% (15% among films), against a bar of 10% and 69% for predicting no change", "least_change_taken_as_resolved": "17%"}}}, "atoms_in_the_cell": {"Mg": 13, "O": 49, "Zn": 36}, "density_g_per_cm3": 4.666, "youngs_modulus_gpa": 98.488, "mean_coordination": 4.061, "mean_bond_length_angstrom": 1.975, "formation_energy_ev_per_atom": -1.843, "static_dielectric_constant": 10.773, "refractive_index": 1.979, "bulk_modulus_gpa": 100.842, "shear_modulus_gpa": 36.826, "electronic_dielectric_constant": 3.722, "hse06_gap_between_levels_at_gamma_ev": 2.656, "failures": [], "structure_from_the_learned_potential": {"cubic_cell_side_angstrom": 10.752, "positions_angstrom": {"Mg": [[6.024, 4.985, 2.18], [4.15, 10.16, 9.531], [3.301, 3.838, 1.218], [7.663, 6.46, 7.693], [7.172, 10.065, 9.805], [6.227, 1.769, 7.828], [3.526, 2.718, 8.842], [9.261, 8.321, 0.853], [1.515, 8.559, 0.011], [4.204, 1.734, 5.508], [4.693, 9.792, 4.221], [1.737, 10.45, 6.188], [0.672, 6.632, 5.086]], "O": [[2.945, 9.951, 7.845], [9.181, 3.462, 0.992], [3.075, 0.206, 4.829], [1.982, 3.311, 7.709], [9.669, 2.659, 8.708], [5.487, 0.011, 2.601], [0.283, 1.204, 6.046], [0.486, 7.986, 9.091], [6.156, 3.077, 1.58], [2.926, 9.835, 0.354], [2.945, 6.575, 7.994], [6.679, 5.756, 0.515], [4.769, 8.268, 5.905], [5.513, 9.122, 10.545], [0.984, 4.919, 9.999], [10.735, 9.647, 0.554], [8.835, 10.074, 5.253], [8.253, 8.267, 7.228], [9.357, 10.613, 8.742], [7.853, 1.931, 6.708], [9.545, 7.163, 4.687], [1.471, 4.144, 2.051], [0.326, 1.301, 2.967], [9.907, 6.542, 0.864], [8.1, 8.379, 10.119], [0.964, 8.552, 6.091], [6.806, 3.086, 9.254], [4.579, 2.577, 7.217], [8.8, 5.468, 8.97], [7.512, 0.834, 0.247], [10.743, 4.763, 5.419], [2.305, 6.886, 0.594], [5.774, 0.097, 5.559], [4.128, 5.082, 2.491], [8.665, 9.513, 2.295], [8.24, 1.506, 3.44], [3.921, 4.222, 10.115], [2.224, 6.468, 3.986], [2.589, 3.044, 4.915], [6.116, 10.536, 8.201], [0.984, 1.79, 10.638], [5.552, 2.706, 4.47], [7.64, 4.98, 6.386], [4.57, 5.413, 5.737], [4.229, 1.329, 10.007], [4.366, 8.223, 3.02], [5.959, 6.395, 8.63], [3.244, 2.02, 2.067], [7.478, 4.796, 3.567]], "Zn": [[8.933, 5.238, 4.87], [2.688, 0.964, 0.558], [0.785, 5.664, 1.159], [8.559, 5.282, 0.245], [10.335, 10.588, 2.114], [9.783, 0.955, 4.549], [7.977, 3.202, 2.53], [6.367, 7.426, 10.296], [5.074, 1.942, 2.745], [8.479, 2.386, 10.252], [8.74, 8.61, 3.893], [10.502, 6.21, 9.335], [2.177, 1.49, 3.634], [4.706, 6.777, 7.248], [2.522, 4.559, 3.725], [0.854, 3.17, 6.035], [8.318, 3.797, 7.784], [2.748, 5.752, 9.69], [5.854, 1.999, 0.021], [0.668, 3.266, 9.151], [9.543, 1.192, 7.35], [3.412, 4.134, 6.571], [7.042, 1.552, 4.99], [6.186, 4.444, 5.152], [0.22, 2.79, 1.515], [5.799, 4.741, 9.736], [10.601, 0.399, 10.026], [1.956, 8.163, 7.754], [4.575, 9.379, 1.452], [4.666, 9.873, 6.945], [3.929, 7.032, 4.694], [7.343, 0.235, 2.122], [7.3, 9.931, 6.599], [3.302, 6.843, 2.192], [9.834, 8.593, 6.182], [9.446, 8.678, 8.771]]}}, "structure_relaxed_by_dft": {"cubic_cell_side_angstrom": 10.711, "positions_angstrom": {"Mg": [[6.004, 4.967, 2.174], [4.135, 10.111, 9.488], [3.284, 3.82, 1.214], [7.626, 6.427, 7.698], [7.167, 10.024, 9.741], [6.222, 1.797, 7.784], [3.518, 2.705, 8.812], [9.203, 8.273, 0.867], [1.511, 8.524, 10.684], [4.12, 1.864, 5.514], [4.686, 9.78, 4.206], [1.731, 10.39, 6.173], [0.652, 6.601, 5.03]], "O": [[2.914, 9.854, 7.831], [9.16, 3.453, 1.0], [3.093, 0.244, 4.858], [1.965, 3.259, 7.711], [9.638, 2.616, 8.68], [5.477, 0.016, 2.594], [0.299, 1.181, 6.037], [0.532, 7.926, 9.005], [6.13, 3.067, 1.562], [2.911, 9.783, 0.355], [2.907, 6.343, 7.815], [6.658, 5.734, 0.52], [4.717, 8.269, 5.897], [5.499, 9.091, 10.493], [0.995, 4.878, 9.998], [10.679, 9.579, 0.52], [8.828, 10.041, 5.26], [8.217, 8.212, 7.198], [9.27, 10.542, 8.694], [7.842, 1.971, 6.659], [9.498, 7.142, 4.649], [1.48, 4.122, 2.08], [0.33, 1.271, 2.976], [9.895, 6.519, 0.839], [8.077, 8.328, 10.07], [0.981, 8.49, 6.021], [6.79, 3.059, 9.232], [4.588, 2.664, 7.207], [8.777, 5.426, 8.937], [7.501, 0.816, 0.242], [10.68, 4.766, 5.479], [2.322, 6.861, 0.537], [5.808, 0.064, 5.529], [4.115, 5.076, 2.463], [8.639, 9.477, 2.289], [8.219, 1.505, 3.433], [3.908, 4.191, 10.084], [2.191, 6.47, 3.916], [2.557, 3.066, 4.922], [6.079, 10.532, 8.174], [0.954, 1.753, 10.618], [5.513, 2.703, 4.45], [7.576, 4.982, 6.375], [4.532, 5.429, 5.661], [4.195, 1.309, 9.964], [4.354, 8.21, 3.015], [5.907, 6.368, 8.612], [3.227, 2.011, 2.06], [7.44, 4.789, 3.552]], "Zn": [[8.871, 5.235, 4.872], [2.665, 0.946, 0.56], [0.802, 5.636, 1.183], [8.531, 5.246, 0.252], [10.336, 10.531, 2.079], [9.752, 0.966, 4.539], [7.943, 3.189, 2.522], [6.337, 7.397, 10.275], [5.054, 1.935, 2.737], [8.444, 2.385, 10.221], [8.656, 8.599, 3.902], [10.476, 6.169, 9.337], [2.165, 1.516, 3.639], [4.727, 6.774, 7.192], [2.582, 4.564, 3.73], [0.846, 3.161, 6.037], [8.328, 3.778, 7.718], [2.746, 5.716, 9.624], [5.826, 1.96, 0.02], [0.658, 3.237, 9.15], [9.499, 1.163, 7.313], [3.33, 4.299, 6.67], [7.001, 1.548, 4.961], [6.137, 4.436, 5.14], [0.227, 2.778, 1.53], [5.784, 4.701, 9.709], [10.514, 0.396, 9.97], [1.993, 8.024, 7.649], [4.563, 9.368, 1.441], [4.624, 9.917, 6.899], [3.884, 7.047, 4.66], [7.333, 0.238, 2.115], [7.268, 9.858, 6.583], [3.298, 6.845, 2.15], [9.811, 8.544, 6.164], [9.439, 8.613, 8.739]]}}, "run_times": ["r²SCAN response to a field in our DFT code, 4 runs (98 to 102 atoms): 24 to 28 s each on one H100."]}